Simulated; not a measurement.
{"formula": "UOs2Zn20", "space_group": "Fd-3m", "property": "magnetic ground state among collinear orders", "method": {"name": "r²SCAN", "program": "dft", "known_error": "On compounds of Ce, Yb and the actinides in our tests, it told rightly whether a magnet has a net moment or is an antiferromagnet in 29 of 41, and gave moments to 30 of 43 that have no magnetic order. Its competing phases and elements may have used any of our builds. Put on one zero, their energies agreed within 0.13 meV per atom in nine of ten, but about one magnetic run in fifty ended in another state."}, "notes": ["The moments are spins alone, and a site's is that within a sphere whose radius is about 0.4 of its atom's shortest bond.", "The values with spin–orbit coupling rest on a further run, with no atom moved and the spins started along c. All the others leave it out. A small change in an actinide's spin doesn't show that the coupling matters little.", "A partly filled 5f shell has several states in r²SCAN, and a calculation can end in one that is up to 0.1 eV per atom above the lowest, with another gap and another ranking of the magnetic orders. In our tests, r²SCAN's volumes for metals with moments on uranium ran from 4% too small to 7% too large.", "The moments on uranium are the spins alone, without the orbital moment, which opposes the spin and is usually as large or larger. The real moments on uranium, and their order, may be quite different, and in many such metals they vanish.", "The fillings of the 5f orbitals in these states weren't compared, so some of the difference between them may not be a coupling of the spins.", "DFT can miss strong correlation in the 5f bands of uranium, so the real states at the Fermi level may be quite different.", "r²SCAN can give a metal moments that are too large, or that the real one lacks, and can choose the wrong order."], "caution": "Some of these results are doubtful; see the notes after them.", "values": {"magnetic_order": "antiferromagnetic", "kind_of_order_is_decided_in_this_method": true, "net_moment_μB_per_formula_unit": 0.0, "site_moments_μB": {"U": [2.29, -2.29]}, "with_spin_orbit": {"sizes_of_spin_moments_μB": {"U": 2.11}}, "without_it_on_the_same_k_points": {"sizes_of_spin_moments_μB": {"U": 2.31}}, "list_of_orders": [{"order": "the ground state's order (spins opposed in 3/4 of the U–U pairs at 6.12 Å)", "energy_meV_per_magnetic_atom": -150}, {"order": "spins opposed in half of the U–U pairs at 6.12 Å", "energy_meV_per_magnetic_atom": -144}, {"order": "spins opposed in 1/4 of the U–U pairs at 6.12 Å", "energy_meV_per_magnetic_atom": -93}, {"order": "parallel spins", "energy_meV_per_magnetic_atom": 0}, {"order": "spins opposed in all of the U–U pairs at 6.12 Å", "energy_meV_per_magnetic_atom": 93}]}, "structure": {"origin_choice": 2, "cell": {"a": 14.13}, "sites": [["U", "8a", 0.125, 0.125, 0.125], ["Os", "16d", 0.5, 0.5, 0.5], ["Zn", "16c", 0, 0, 0], ["Zn", "48f", 0.4882, 0.125, 0.125], ["Zn", "96g", 0.0594, 0.0594, 0.3251]], "relaxed_in": "r²SCAN", "starting_structure": "a calculated one from the Materials Project"}, "ground_state": {"method": "r²SCAN", "program": "dft", "energy_above_hull_meV_per_atom": 0}, "notes_on_the_results": {"notes": ["By their coarse meshes of k-points, the list's energies can be several meV off.", "Spins are opposed in 3/4 of the U–U pairs at 6.12 Å. The spins form (111) layers 2.0 to 6.1 Å apart, two up and two down. With its spins parallel, the net moment is 2.09 μB per formula unit, which counts the spin outside the spheres too.", "This is the lowest state found from six collinear starts. The list's distances and energies, per U, are from rougher runs with fewer k-points, on the structure to which parallel spins first relaxed. With the two compared states relaxed and with the full k-points, this state lies 132 meV per U below parallel spins. The list leaves out the state without moments, which lies at +750.", "Parallel spins gain 16.9 meV per U in another structure, to which an opposed order led, and the comparison allows for that. Much of that gain may come from another filling of the f orbitals, and not from the atoms' moves.", "In its magnetic order, a distortion shifts atoms by up to 0.02 Å, which is averaged out in the structure that is given."]}}